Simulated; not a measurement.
{"formula": "NaNO2", "space_group": "Imm2", "property": "the elastic constants, and the bulk, shear and Young's moduli", "method": {"name": "small strains, starting from the crystal as relaxed in AM05", "program": "VASP 6.6.1", "run_in": "AM05", "as_run": ["VASP strained the relaxed crystal, in AM05."], "by_quantity": ["bulk modulus: AM05, Hill's mean"], "in_general": "The cell is strained slightly along each independent direction, its atoms are relaxed, and the elastic constants are read from the stresses, in the ground state's own method and magnetic order. The moduli are Hill's means for a dense polycrystal at 0 K. They say how a perfect crystal gives at first, and nothing of when it yields or breaks. Our DFT code, VASP or ABINIT gives the forces and stresses, and our own scripts fit the constants to them. Outside our DFT code they also relax the atoms, and they correct VASP's stress for its cutoff."}, "notes": ["VASP strained the relaxed crystal, in AM05."], "values": {"bulk_modulus_in_GPa": 22, "shear_modulus_in_GPa": 11, "Young's_modulus_in_GPa": 28}, "structure": {"cell": {"a": 3.668, "b": 5.459, "c": 5.601}, "sites": [["Na", "2a", 0, 0, 0], ["N", "2a", 0, 0, 0.462], ["O", "4d", 0, 0.1942, 0.5833]], "relaxed_in": "AM05", "starting_structure": "a measured one from the Crystallography Open Database"}, "notes_on_the_results": {"notes": ["Elastic constants in GPa (atoms relaxed under strains of about 1%, x along a and y in the plane of a and b): C₁₁ = 26.1, C₁₂ = 13.5, C₁₃ = 10.5, C₂₂ = 55.3, C₂₃ = 12.4, C₃₃ = 53.7, C₄₄ = 11.8, C₅₅ = 5.5, C₆₆ = 10.0.", "A polycrystal, by Hill's mean: bulk modulus 21.8 GPa, shear modulus 10.9 GPa, Young's modulus 28.1 GPa, Poisson's ratio 0.28."]}, "run_times": {"this_calculation": ["The learned potential PET-OMat, finite-difference Hessian to precondition DFT's relaxation, 6 runs (4 atoms): 8 to 10 s each on 4 vCPUs (AMD EPYC), summing to 54 s.", "VASP, AM05 relaxation in a fixed cell for the elastic constants, 6 runs (4 atoms, 320 k-points): from 32 s (4 steps) to 80 s (6 steps) on 16 vCPUs, summing to 5.3 min.", "Together these used 89 vCPU-minutes."]}}